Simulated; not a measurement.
{"formula": "AuInSn", "space_group": "P4_2/mmc", "property": "Mössbauer parameters", "of": {"nucleus": "119Sn"}, "method": {"name": "r²SCAN", "program": "dft", "known_error": "In our tests its isomer shifts missed 27 measured ones by 0.12 mm/s on average, and its splittings were typically a quarter off, and too large for tin(II)."}, "notes": ["The parameters are for atoms at rest. Velocities are for the γ ray of 23.87 keV. The splitting has the sign of eQVzz, for the excited level's tabulated quadrupole moment Q of −132 mb (Stone, IAEA, INDC(NDS)-0833, 2021).", "The isomer shift is against CaSnO₃ or SnO₂, from the density at the nucleus by a straight line that is fitted to the measured shifts of 27 sites. How well it ranks similar crystals hasn't been tested.", "Spin–orbit coupling is left out, which can move the gradients at and beside Au, In and Sn. In our tests it moved some heavy elements' by next to nothing, and Bi's in Bi₂Se₃ by over half.", "The remaining notes are on the crystal's structure and ground state.", "r²SCAN puts grey tin, the reference for Sn, about 0.1 eV per atom too far below white tin, the metal (against the real difference in Mehl et al., arXiv:2010.07168). So a metal's formation energy can be about 0.1 eV too high for each Sn atom, as our fit to measured intermetallics also finds, with a wide scatter. That changes its energy above the hull only where elemental Sn is a competing phase."], "structure": {"cell": {"a": 4.705, "c": 6.627}, "sites": [["Au", "2c", 0, 0.5, 0], ["In", "2e", 0, 0, 0.25], ["Sn", "2f", 0.5, 0.5, 0.25]], "relaxed_in": "r²SCAN", "starting_structure": "a calculated one from the Alexandria database"}, "values": {"sites": {"Sn": {"isomer_shift_mm_per_s": 2.47, "quadrupole_splitting_mm_per_s": -0.15, "Vzz_1e21_V_per_m2": 1.82, "asymmetry": 0, "Vzz_axis": "along c"}}}, "ground_state": {"method": "r²SCAN", "program": "dft", "energy_above_hull_meV_per_atom": 19, "magnetic_order": "none"}, "notes_on_the_results": {"notes": ["By Löwdin's projections, Sn's valence shell holds 1.58 s and 2.54 p electrons, of which the p orbital along the axis of Vzz holds 0.82 electrons, and the two across it 0.86 each on average. These counts move charge from anions to cations, so they compare only between sites with like neighbours, and to about 0.03 electron. In our tests an imbalance of under 0.2 electron followed the gradient poorly. In a few test crystals an s electron was worth about +3.6 mm/s of shift, and a p electron −0.4."]}, "run_times": {"this_property": ["r²SCAN single point with electric field gradients (6 atoms, 2,704 k-points): 11 s on 16 vCPUs (AMD EPYC).", "r²SCAN single point with electric field gradients (6 atoms, 1,280 k-points): 17 s on 4 vCPUs (AMD EPYC).", "r²SCAN single point (6 atoms, 640 k-points): 15 s on 4 vCPUs (AMD EPYC).", "Together these used 5.1 vCPU-minutes."]}}